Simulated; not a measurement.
{"formula": "CaMgS2", "space_group": "R-3m", "property": "electric field gradients and quadrupole couplings", "method": {"name": "r²SCAN", "program": "dft", "known_error": "In our tests on 74 crystals, 83 quadrupole couplings of various elements lay typically 10% from the measured ones, and within 25% four times in five, though small ones can be far off."}, "notes": ["The gradients are for atoms at rest. Vzz is the tensor's principal value of largest size. A coupling is the size of eQVzz/h, for the isotope's tabulated quadrupole moment Q (Stone, IAEA, INDC(NDS)-0833, 2021).", "The remaining notes are on the crystal's structure and ground state.", "The gap in r²SCAN is typically 20 to 30% too narrow, by our tests."], "values": {"sites": {"Ca": {"Vzz_1e21_V_per_m2": -0.42, "asymmetry": 0.0, "isotope": "43Ca", "quadrupole_coupling_size_MHz": 0.411, "highest_NQR_line_MHz": 0.088}, "Mg": {"Vzz_1e21_V_per_m2": 0.173, "asymmetry": 0.0, "Vzz_axis": "along c", "isotope": "25Mg", "quadrupole_coupling_size_MHz": 0.833, "highest_NQR_line_MHz": 0.25}, "S": {"Vzz_1e21_V_per_m2": -0.6, "asymmetry": 0.0, "isotope": "33S", "quadrupole_coupling_size_MHz": 1.0, "highest_NQR_line_MHz": 0.501}}}, "structure": {"cell": {"a": 3.855, "c": 18.884}, "sites": [["Ca", "3a", 0, 0, 0], ["Mg", "3b", 0, 0, 0.5], ["S", "6c", 0, 0, 0.2431]], "relaxed_in": "r²SCAN", "starting_structure": "a calculated one from the Materials Project"}, "ground_state": {"method": "r²SCAN", "program": "dft", "energy_above_hull_meV_per_atom": 28, "magnetic_order": "none"}, "run_times": {"this_property": ["r²SCAN single point with electric field gradients (4 atoms, 500 k-points): 4 s on 4 vCPUs (AMD EPYC)."]}}